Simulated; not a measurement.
{"formula": "CdZnSeS", "space_group": "R3m", "property": "second-order optical susceptibility", "method": {"name": "r²SCAN perturbation theory to third order, for the electrons at low frequency with the ions held", "program": "The DFT code, with our own scripts for the figures over directions", "known_error": "In our tests on CdTe, ZnGeP₂, GaAs and ZnO, whose gaps in r²SCAN are under 1.5 eV, the largest entries were 1.2, 1.2, 1.35 and 3.2 times those measured with infrared light (ZnO's by Zu et al., arXiv:2304.14532), and a smaller entry was far rougher."}, "notes": ["The response has local fields but no excitons, and keeps r²SCAN's own gap, which is about 1.1 eV on its k-mesh, though a mesh can miss the band edges.", "d is half of χ⁽²⁾, in Voigt's notation with x along a and z along c. Symmetry, and Kleinman's at low frequency, gives the entries that aren't listed, and all change sign in the inverted crystal.", "A powder's d is Kurtz and Perry's root mean square over orientations, which ignores phase matching. The largest d is a size, without its sign.", "The remaining notes are on the crystal's structure and ground state.", "The gap in r²SCAN is typically 20 to 30% too narrow, by our tests."], "values": {"powder_d_pm_per_V": 17.8, "largest_d_with_pump_and_harmonic_polarised_alike_pm_per_V": 39.7, "light_polarised_for_that_d": "along c", "d_pm_per_V": {"d33": 39.7, "d22": -9.46, "d31": -1.36}, "refractive_indices_for_light_polarised": {"across c": 2.463, "along c": 2.493}, "miller_ratio_pm_per_V": 0.133}, "structure": {"cell": {"a": 4.045, "c": 20.293}, "sites": [["Cd", "3a", 0, 0, 0], ["Zn", "3a", 0, 0, 0.4908], ["Se", "3a", 0, 0, 0.6111], ["S", "3a", 0, 0, 0.1246]], "relaxed_in": "r²SCAN", "starting_structure": "a calculated one from the Alexandria database"}, "ground_state": {"method": "r²SCAN", "program": "dft", "energy_above_hull_meV_per_atom": 86, "magnetic_order": "none"}, "notes_on_the_results": {"notes": ["Miller's ratio is the powder's d over the cube of the mean linear susceptibility. The run bounds its own numerical error at 0.01 pm/V in an entry of d."]}, "run_times": {"this_property": ["r²SCAN DFPT Raman tensors and χ⁽²⁾ with their ground state (4 atoms, 6×6×6 k-mesh, 12×12×12 k-mesh for the density and further k-points of its own for the field's response): 2.0 min on 16 vCPUs (AMD EPYC)."]}}